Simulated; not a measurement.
{"formula": "Mn3V(PO4)6", "space_group": "R3", "property": "Bader charges", "method": {"name": "r²SCAN+U (U = 1.7 eV on Mn and 1 eV on V), with Bader's analysis of the density", "program": "our DFT code", "known_error": "In our tests on over 100 crystals, our DFT code's and VASP's mean charges of an element differed by 0.01 e in the median, and by about 0.3 e at most, in perchlorates, where our DFT code's match a calculation with all the electrons."}, "notes": ["Sites are numbered by element in the order of the structure's list, and are given only where an element's atoms differ by 0.05 e or more.", "A Bader charge is not an oxidation state: in a salt it's usually smaller, and in an alloy it also counts how the atoms share the space.", "Our own script averages the atoms' charges, and gives any maximum of the density on a bond between two like atoms of a non-metal or metalloid to those atoms.", "Electrons between the atoms, as in an electride, count as an atom's unless the density has a maximum there.", "The remaining notes are on the crystal's structure and ground state.", "r²SCAN+U can choose the wrong magnetic order, or give one to a crystal that really has none."], "caution": "The crystal's structure or ground state is in some doubt; see the notes after the results.", "structure": {"cell": {"a": 8.129, "c": 21.41}, "sites": [["Mn", "3a", 0, 0, 0], ["Mn", "3a", 0, 0, 0.2139], ["Mn", "3a", 0, 0, 0.5069], ["V", "3a", 0, 0, 0.7212], ["P", "9b", 0.0015, 0.2858, 0.6087], ["P", "9b", 0.0026, 0.7211, 0.1108], ["O", "9b", -0.019, 0.8076, 0.7704], ["O", "9b", 0.0884, 0.2207, 0.264], ["O", "9b", 0.0822, 0.2172, 0.5562], ["O", "9b", 0.0065, 0.8134, 0.0487], ["O", "9b", 0.1985, 0.7473, 0.8304], ["O", "9b", 0.1478, 0.4798, 0.3366], ["O", "9b", 0.1374, 0.4991, 0.6141], ["O", "9b", 0.2016, 0.7549, 0.1229]], "relaxed_in": "r²SCAN+U (U = 1.7 eV on Mn and 1 eV on V)", "starting_structure": "a calculated one from the Materials Project"}, "values": {"mean_charges_e": {"Mn": 2.17, "V": 2.51, "P": 3.9, "O": -1.35}, "charges_of_unlike_sites_e": {"O1": -1.31, "O2": -1.36, "O3": -1.35, "O4": -1.38, "O5": -1.36, "O6": -1.35, "O7": -1.33, "O8": -1.37}, "mean_basin_volumes_Å3": {"Mn": 6.5, "V": 6.0, "P": 2.8, "O": 14.8}}, "ground_state": {"method": "r²SCAN+U", "program": "our DFT code", "energy_above_hull_meV_per_atom": 56, "magnetic_order": "ferrimagnetic", "kind_of_order_is_decided_in_this_method": false}, "notes_on_the_results": {"notes": ["The basins leave out 3% of the cell, where the density is under 0.001 electrons per bohr³.", "The remaining notes are on the crystal's structure and ground state.", "The crystal's relaxation moved far from the starting structure.", "The magnetic order is undecided, since the lowest states are too close to rank with confidence.", "The ground state's Fermi level lies less than 0.1 eV below a gap of about 1.8 eV, with 1 hole between them for every 34 atoms. A functional without exact exchange, or a high symmetry, can spread out a carrier that the real crystal traps.", "The crystal comes out as a metal with its U, which suits insulators: a U favours moments, and an order of charges or orbitals that would open a gap can be missed."]}, "run_times": {"this_property": ["Our DFT code, r²SCAN+U single point with Bader charges (34 atoms, 6×6×6 k-mesh, spin-polarised): 6.4 min on 16 vCPUs (AMD EPYC)."]}}